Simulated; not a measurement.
{"formula": "RbKGe2Br6", "space_group": "C2/c", "property": "Bader charges", "method": {"name": "r²SCAN+rVV10, with Bader's analysis of the density", "program": "our DFT code", "known_error": "In our tests on over 100 crystals, our DFT code's and VASP's mean charges of an element differed by 0.01 e in the median, and by about 0.3 e at most, in perchlorates, where our DFT code's match a calculation with all the electrons."}, "notes": ["A Bader charge is not an oxidation state: in a salt it's usually smaller, and in an alloy it also counts how the atoms share the space.", "Our own script averages the atoms' charges, and gives any maximum of the density on a bond between two like atoms of a non-metal or metalloid to those atoms.", "The remaining notes are on the crystal's structure and ground state.", "The gap of a halide in r²SCAN+rVV10 is typically 25 to 35% too narrow, by our tests."], "values": {"mean_charges_e": {"Rb": 0.87, "K": 0.87, "Ge": 0.95, "Br": -0.61}, "mean_basin_volumes_Å3": {"Rb": 29.3, "K": 22.6, "Ge": 23.3, "Br": 40.5}}, "structure": {"cell": {"a": 10.639, "b": 16.024, "c": 10.105, "beta": 118.76}, "sites": [["Rb", "4e", 0, 0.0804, 0.25], ["K", "4e", 0, 0.7371, 0.25], ["Ge", "8f", 0.1318, 0.3969, 0.1854], ["Br", "8f", 0.1076, 0.091, 0.6315], ["Br", "8f", 0.1533, 0.445, 0.964], ["Br", "8f", 0.1471, 0.2432, 0.1387]], "relaxed_in": "r²SCAN+rVV10", "starting_structure": "a calculated one from the Alexandria database"}, "ground_state": {"method": "r²SCAN+rVV10", "program": "our DFT code", "energy_above_hull_meV_per_atom": 50, "magnetic_order": "none"}, "notes_on_the_results": {"notes": ["The basins leave out 10% of the cell, where the density is under 0.001 electrons per bohr³."]}, "run_times": {"this_property": ["Our DFT code, r²SCAN+rVV10 single point with Bader charges (20 atoms, 60 k-points): 20 s on 16 vCPUs (Intel Xeon)."]}}